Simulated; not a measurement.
{"series": "Loss of NCO from Te(NCO)Z as a radical, in the gas", "what_changes": "the ligand Z, which stays", "about": "These values are gathered from the members' own records, and the series may have further members that aren't given here. A pair of members is compared in the methods that have both. The methods disagree on it if two put it in opposite orders, each by more than any stated margin, and it's otherwise too close to tell if one is within that margin. Signs are counted likewise. A percentage is null where the mean size is within the margin. Agreement between methods doesn't show that they're right.", "quantities": [{"quantity": "the reaction's enthalpy at 298 K, in kJ/mol", "methods_and_checks": ["Single points, in Gaussian bases, on PBE0-D3(BJ) structures, with shared vibrational and spin–orbit terms. CCSD(T) is in a triple-zeta basis, with MP2's correction to quadruple zeta. A member may never have been made. The check that follows covers only the members that are marked as within it. On 36 measured main-group bond enthalpies (nearly all to H, halogens or alkyls, and none of them to Ga or In), ωB97M-V is off by a mean of 10 kJ/mol (3.1%), and passes the marks that were set beforehand."], "members": [{"member": "TeH(NCO) (Z = H)", "note": "TeH has a degenerate ground state, whose spin–orbit lowering (about 22 kJ/mol to first order) is treated only roughly, and may be missed in part or wholly. Every method shares that error.", "ωB97M-V": 231.7, "PBE0-D3(BJ)": 238.5, "r²SCAN-D4": 227.3, "ωB97M(2)": 242.3, "CCSD(T)": 234.2}, {"member": "TeMe(NCO) (Z = Me)", "note": "TeMe has a degenerate ground state, whose spin–orbit lowering (about 22 kJ/mol to first order) is treated only roughly, and may be missed in part or wholly. Every method shares that error.", "ωB97M-V": 245.4, "PBE0-D3(BJ)": 251.2, "r²SCAN-D4": 240.7, "ωB97M(2)": 256.5, "CCSD(T)": 248.2}, {"member": "TeCl(NCO) (Z = Cl)", "note": "TeCl has a degenerate ground state, whose spin–orbit lowering (about 22 kJ/mol to first order) is treated only roughly, and may be missed in part or wholly. Every method shares that error.", "ωB97M-V": 237.1, "PBE0-D3(BJ)": 242.8, "r²SCAN-D4": 233.8, "ωB97M(2)": 248.4, "CCSD(T)": 240.0}, {"member": "Te(NCO)2 (Z = NCO, isocyanato)", "ωB97M-V": 240.3, "PBE0-D3(BJ)": 244.4, "r²SCAN-D4": 235.2, "ωB97M(2)": 251.8, "CCSD(T)": 244.0}], "agreement": {"margin": 4.0, "all methods": {"on_each_member's_sign": {"agree": 4, "disagree": 0}, "on_each_pair's_order": {"agree": 5, "disagree": 0, "too_close_to_tell": 1}}, "PBE0-D3(BJ) against ωB97M-V": {"on_each_member's_sign": {"agree": 4, "disagree": 0}, "on_each_pair's_order": {"agree": 5, "disagree": 0, "too_close_to_tell": 1}, "mean_difference": 5.6, "mean_absolute_difference_as_percent_of_the_mean_size": 2.3, "mean_absolute_difference_in_changes_between_members_as_percent_of_their_mean_size": 18.5}, "r²SCAN-D4 against ωB97M-V": {"on_each_member's_sign": {"agree": 4, "disagree": 0}, "on_each_pair's_order": {"agree": 5, "disagree": 0, "too_close_to_tell": 1}, "mean_difference": -4.38, "mean_absolute_difference_as_percent_of_the_mean_size": 1.8, "mean_absolute_difference_in_changes_between_members_as_percent_of_their_mean_size": 12.9}, "ωB97M(2) against ωB97M-V": {"on_each_member's_sign": {"agree": 4, "disagree": 0}, "on_each_pair's_order": {"agree": 5, "disagree": 0, "too_close_to_tell": 1}, "mean_difference": 11.1, "mean_absolute_difference_as_percent_of_the_mean_size": 4.7, "mean_absolute_difference_in_changes_between_members_as_percent_of_their_mean_size": 6.5}, "CCSD(T) against ωB97M-V": {"on_each_member's_sign": {"agree": 4, "disagree": 0}, "on_each_pair's_order": {"agree": 5, "disagree": 0, "too_close_to_tell": 1}, "mean_difference": 2.97, "mean_absolute_difference_as_percent_of_the_mean_size": 1.2, "mean_absolute_difference_in_changes_between_members_as_percent_of_their_mean_size": 8.4}}}, {"quantity": "the length of the bond that breaks, in Å", "methods_and_checks": ["Relaxed in PBE0-D3(BJ), in the DFT code. On 33 measured gas-phase bond lengths, PBE0-D3(BJ) is off by a mean of 0.009 Å (0.5%), and passes the marks that were set beforehand."], "members": [{"member": "TeH(NCO) (Z = H)", "PBE0-D3(BJ)": 2.007}, {"member": "TeMe(NCO) (Z = Me)", "PBE0-D3(BJ)": 2.013}, {"member": "TeCl(NCO) (Z = Cl)", "PBE0-D3(BJ)": 1.999}, {"member": "Te(NCO)2 (Z = NCO, isocyanato)", "PBE0-D3(BJ)": 2.009}]}]}